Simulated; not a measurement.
{"reaction": "Ti(NMe2)3(NEt2) → TiH(NMe2)3 + EtN=CHMe", "what": "β-Hydride elimination from NEt2 in (diethylamido)tris(dimethylamido)titanium, in the gas", "ligands": {"NMe2": "dimethylamido", "NEt2": "diethylamido"}, "about": "Each species is calculated as one uncharged molecule in vacuum, in its lowest form found, whatever its form in a real solid, liquid or vapour. Molecules are chosen to fill series, and some have never been made.", "series": ["β-Hydride elimination from NEt2 in M(NMe2)3(NEt2), in the gas", "β-Hydride elimination from X in Ti(NMe2)3X, in the gas", "β-Hydride elimination from NEt2 in Ti(NEt2)Z3, in the gas"], "method": {"program": "The DFT code, in Gaussian basis sets, with all electrons and scalar relativity (X2C).", "structures": "Shapes, conformers and spins were searched with the learned potential OrbMol-v2. The lowest few of each spin were then relaxed in PBE0-D3(BJ), which also gave the harmonic vibrations. That used x2c-TZVPPall on C and H, and the energies' basis on other atoms.", "energies": "Single points on those structures, each with a search for lower electronic states, in x2c-TZVPPall (quadruple zeta from K on) with added diffuse functions, and with no counterpoise correction. Open shells are unrestricted, and so is a singlet where that lowers it. Each species has the spin that is lowest in ωB97M-V, which is the main method. ωB97M(2) is a double hybrid.", "CCSD(T)": "On restricted Hartree–Fock orbitals, in x2c-TZVPPall, plus MP2's change on going to x2c-QZVPPall with added diffuse functions. Hf to Hg instead have cc-pwCVTZ-PP and cc-pwCVQZ-PP, with core potentials. The valence is correlated, with any shells just under it, and the rest is frozen. It isn't extrapolated to a complete basis.", "thermal_terms": "An ideal gas at 1 bar, of rigid rotors with PBE0-D3(BJ)'s unscaled harmonic vibrations. The entropy of modes under about 100 cm⁻¹ is damped by Grimme's formula. Only one conformer counts, so entropies and free energies of floppy molecules are rough. All the methods share these terms, and the spin–orbit shift.", "charges_and_bond_orders": "Intrinsic charges and spin populations come from the DFT code's own form of intrinsic atomic orbitals, and bond orders are Wiberg–Mayer indices in similar orbitals.", "spin_orbit_coupling": "Only degenerate radicals' first-order lowering is counted, from their PBE0 orbitals, or for a free atom from the DFT code's built-in PBE atom."}, "check_against_measurements": "This kind of step is unchecked, as the check had no such case. On 16 measured enthalpies of reductive elimination (of H2, CH4, SiH4 or a halogen, mostly from groups 13 and 14), ωB97M-V is off by a mean of 11 kJ/mol (3.7%), and passes the marks that were set beforehand.", "check_of_the_search": "Of 139 random reactions that were searched again, with 2.5 times the effort and other random starts, 0 of 263 species and 2 of 32 saddles came out over 4 kJ/mol lower. The largest fall in a barrier was 41 kJ/mol (13%). The reaction enthalpies moved by a mean of 0.1 kJ/mol (0.04%). That leaves out 1 whose repeat hadn't ended.", "products_less_reactants": {"enthalpy_at_298_K_kJ_per_mol": {"ωB97M-V": 162.9, "PBE0-D3(BJ)": 177.1, "r²SCAN-D4": 171.2, "ωB97M(2)": 170.0, "CCSD(T)": 173.7}, "agreement": "The 5 values agree on its sign. They span 14 kJ/mol, or 9% of ωB97M-V's.", "its_parts_kJ_per_mol": {"ωB97M-V electronic energy": 181.7, "spin–orbit shift": 0.0, "PBE0-D3(BJ) zero-point energy": -18.2, "heating to 298 K": -0.5}, "PBE0-D3(BJ)_entropy_at_298_K_J_per_mol_K": 177, "ωB97M-V_Gibbs_energy_at_1_bar_kJ_per_mol": {"298 K": 110, "500 K": 71, "700 K": 31}, "D3(BJ)_dispersion's_part_of_PBE0's_value_kJ_per_mol": 29.8}, "barrier": {"path": "One step, in the reactant's spin, in which a hydrogen moves from the ligand's β carbon to the centre, through a four-membered ring. No other mechanism was searched, and one may be faster.", "search": "It's the lowest found in 48 tries with the learned potential OrbMol-v2, refined in PBE0-D3(BJ). It was followed downhill to both sides in PBE0-D3(BJ) too. ", "check_against_measurements": "This reaction counts as unchecked, as the check had too few cases like it. A check on 9 measured activation energies (of β-hydride elimination from alkyls of B, Al and Ga, and of the decay of SiH4, Si2H6 and GeH4) missed its marks, as only 5 gave a saddle in PBE0. With ωB97M-V added for such saddles, 9 of the same cases give one, and ωB97M-V is off by a mean of 10 kJ/mol (6.3%), and most on Si2H6, whose saddle lies under its products. Its changes between like molecules are 83% off, and too few are clear for a verdict.", "from_the_separate_reactants_to_the_saddle_without_tunnelling": {"enthalpy_at_298_K_kJ_per_mol": {"ωB97M-V": 176.5, "PBE0-D3(BJ)": 186.3, "r²SCAN-D4": 178.3, "ωB97M(2)": 176.7, "CCSD(T)": 176.7}, "agreement": "The 5 values agree on its sign. They span 10 kJ/mol, or 6% of ωB97M-V's.", "its_parts_kJ_per_mol": {"ωB97M-V electronic energy": 191.7, "spin–orbit shift": 0.0, "PBE0-D3(BJ) zero-point energy": -12.8, "heating to 298 K": -2.4}, "PBE0-D3(BJ)_entropy_at_298_K_J_per_mol_K": -19, "ωB97M-V_Gibbs_energy_at_1_bar_kJ_per_mol": {"298 K": 182, "500 K": 184, "700 K": 186}, "D3(BJ)_dispersion's_part_of_PBE0's_value_kJ_per_mol": -2.5}, "saddle_in_PBE0-D3(BJ)": {"imaginary_wavenumber_cm⁻¹": 109, "breaking": [{"bond": "C–H", "length_Å": 2.138, "order": 0.1}, {"bond": "Ti–N", "length_Å": 2.492, "order": 0.19}], "forming": [{"bond": "Ti–H", "length_Å": 1.784, "order": 0.62}], "moving_hydrogen's_intrinsic_charge_e": -0.37, "centre's_intrinsic_charge_e": 1.25, "atoms_Å": "Ti 0.000 0.000 0.000; C -0.338 -2.363 -1.630; N -0.498 -0.931 -1.577; C -1.118 -0.426 -2.770; H -1.308 -2.875 -1.703; H 0.162 -2.735 -0.734; H 0.262 -2.667 -2.501; H -0.523 -0.675 -3.661; H -1.214 0.658 -2.724; H -2.118 -0.859 -2.924; C -0.151 2.959 -0.717; N -0.728 1.698 -0.361; C -2.164 1.701 -0.272; H -0.402 3.745 0.012; H -0.512 3.306 -1.696; H 0.935 2.877 -0.766; H -2.532 0.699 -0.013; H -2.533 2.391 0.500; H -2.631 1.985 -1.225; C 2.629 -0.604 -1.302; N 1.918 -0.037 -0.180; C 2.862 0.594 0.713; H 3.220 0.164 -1.824; H 1.943 -1.046 -2.020; H 3.340 -1.378 -0.976; H 2.356 1.049 1.561; H 3.596 -0.131 1.100; H 3.438 1.370 0.187; C -0.302 2.282 4.138; C -0.716 1.699 2.799; N 0.215 0.659 2.393; C -0.082 -0.536 2.742; C 0.890 -1.664 2.716; H -0.963 3.104 4.420; H -0.343 1.525 4.924; H 0.720 2.662 4.090; H -1.743 1.309 2.861; H -0.708 2.481 2.041; H -1.027 -0.738 3.265; H -0.959 -1.199 0.908; H 1.713 -1.471 2.031; H 1.296 -1.775 3.728; H 0.396 -2.596 2.447"}}, "rates": {"method": "Transition-state theory for this one path, with no tunnelling or recrossing. It's capped where the step or its reverse would outrun the collisions of hard spheres 5 Å across. It's the forward rate alone, in the high-pressure limit, so a small molecule at a reactor's pressure can be far slower, and a surface far faster. The rates aren't checked against measurements, and an error of 10 kJ/mol changes one 8-fold at 300 °C. The methods share their entropies, whose error can be tenfold too, and isn't in the spread.", "200 °C": {"log10_of_the_rate_per_s": {"ωB97M-V": -7.3, "PBE0-D3(BJ)": -8.4, "r²SCAN-D4": -7.5, "ωB97M(2)": -7.3, "CCSD(T)": -7.3}, "spread_across_methods_in_powers_of_ten": 1.1, "in_ωB97M-V": {"set_by": "the saddle", "ΔH_kJ_per_mol": 176, "log10_of_the_prefactor_of_exp(−ΔH/RT)_per_s": 12.1}}, "300 °C": {"log10_of_the_rate_per_s": {"ωB97M-V": -3.8, "PBE0-D3(BJ)": -4.6, "r²SCAN-D4": -3.9, "ωB97M(2)": -3.8, "CCSD(T)": -3.8}, "spread_across_methods_in_powers_of_ten": 0.9, "in_ωB97M-V": {"set_by": "the saddle", "ΔH_kJ_per_mol": 176, "log10_of_the_prefactor_of_exp(−ΔH/RT)_per_s": 12.3}}, "400 °C": {"log10_of_the_rate_per_s": {"ωB97M-V": -1.2, "PBE0-D3(BJ)": -2.0, "r²SCAN-D4": -1.4, "ωB97M(2)": -1.3, "CCSD(T)": -1.3}, "spread_across_methods_in_powers_of_ten": 0.8, "in_ωB97M-V": {"set_by": "the saddle", "ΔH_kJ_per_mol": 176, "log10_of_the_prefactor_of_exp(−ΔH/RT)_per_s": 12.4}}}, "species": [{"species": "Ti(NMe2)3(NEt2)", "name": "(diethylamido)tris(dimethylamido)titanium", "formula": "C10H28N4Ti", "spin": "singlet", "starts_relaxed": {"by the learned potential": 52, "by DFT, until clearly higher": 2}, "in_PBE0-D3(BJ)": {"bonds_to_the_centre": [{"ligand": "NMe2", "count": 3, "distances_Å": {"Ti–N": 1.903}, "bond_order": 0.95, "relaxed_force_constant_N_per_m": 300, "ligand's_intrinsic_charge_e": -0.33}, {"ligand": "NEt2", "count": 1, "distances_Å": {"Ti–N": 1.9}, "bond_order": 0.96, "relaxed_force_constant_N_per_m": 300, "ligand's_intrinsic_charge_e": -0.32}], "angles_degrees": {"N–Ti–N": [109, 110, 111]}, "centre's_charge_e": {"intrinsic": 1.32, "Bader": 2.12}, "dipole_moment_D": 0.16, "highest_filled_level_eV": -5.74, "orbital_gap_eV": 5.29, "zero_point_energy_kJ_per_mol": 1005.7, "entropy_at_298_K_J_per_mol_K": 667, "strongest_harmonic_infrared_bands_[cm⁻¹,km/mol]": [[599, 180], [993, 399], [1292, 164], [2963, 684], [2995, 350]], "atoms_Å": "Ti 0.000 0.000 0.000; C -0.024 -2.657 -1.115; N -0.693 -1.381 -1.111; C -1.804 -1.337 -2.021; H -0.693 -3.469 -0.794; H 0.833 -2.649 -0.437; H 0.348 -2.919 -2.117; H -1.488 -1.533 -3.057; H -2.281 -0.356 -1.999; H -2.565 -2.091 -1.770; C -0.124 2.772 -1.187; N -0.762 1.667 -0.526; C -2.142 1.932 -0.214; H -0.143 3.681 -0.567; H -0.623 3.020 -2.135; H 0.919 2.541 -1.405; H -2.595 1.082 0.303; H -2.253 2.814 0.436; H -2.734 2.123 -1.122; C 2.914 0.065 0.826; N 1.893 0.070 -0.184; C 2.434 0.054 -1.519; H 3.559 -0.824 0.746; H 2.471 0.065 1.823; H 3.570 0.944 0.746; H 1.633 0.027 -2.264; H 3.044 0.947 -1.722; H 3.074 -0.824 -1.690; C -1.368 1.168 3.516; C -0.149 0.652 2.764; N -0.427 -0.401 1.808; C -0.919 -1.645 2.354; C 0.106 -2.401 3.189; H -1.089 1.997 4.170; H -2.128 1.522 2.818; H -1.816 0.394 4.141; H 0.304 1.491 2.221; H 0.612 0.331 3.490; H -1.822 -1.476 2.958; H -1.233 -2.273 1.518; H 1.001 -2.607 2.598; H 0.409 -1.835 4.072; H -0.307 -3.351 3.534"}}, {"species": "TiH(NMe2)3", "name": "tris(dimethylamido)hydridotitanium", "formula": "C6H19N3Ti", "spin": "singlet", "starts_relaxed": {"by the learned potential": 32, "by DFT, until clearly higher": 1}, "in_PBE0-D3(BJ)": {"bonds_to_the_centre": [{"ligand": "H", "count": 1, "distances_Å": {"Ti–H": 1.736}, "bond_order": 0.77, "relaxed_force_constant_N_per_m": 151, "ligand's_intrinsic_charge_e": -0.39}, {"ligand": "NMe2", "count": 3, "distances_Å": {"Ti–N": 1.88}, "bond_order": 1.03, "relaxed_force_constant_N_per_m": 323, "ligand's_intrinsic_charge_e": -0.28}], "angles_degrees": {"H–Ti–N": [107], "N–Ti–N": [112]}, "centre's_charge_e": {"intrinsic": 1.22, "Bader": 2.03}, "dipole_moment_D": 1.99, "highest_filled_level_eV": -6.28, "orbital_gap_eV": 5.75, "zero_point_energy_kJ_per_mol": 659.5, "entropy_at_298_K_J_per_mol_K": 513, "strongest_harmonic_infrared_bands_[cm⁻¹,km/mol]": [[640, 269], [985, 409], [1647, 376], [2977, 563], [3018, 201]], "atoms_Å": "Ti 0.000 0.000 0.000; H -0.969 1.381 0.409; C 2.142 0.970 1.492; N 1.290 -0.187 1.354; C 1.583 -1.230 2.295; H 3.198 0.719 1.324; H 1.864 1.745 0.768; H 2.057 1.420 2.490; H 0.915 -2.079 2.145; H 1.470 -0.883 3.332; H 2.615 -1.591 2.184; C 2.153 0.474 -2.105; N 0.792 0.356 -1.667; C -0.174 0.581 -2.716; H 2.838 0.292 -1.276; H 2.363 1.473 -2.511; H 2.384 -0.253 -2.896; H -1.195 0.501 -2.327; H -0.074 1.583 -3.151; H -0.069 -0.152 -3.529; C -1.833 -1.741 1.169; N -1.149 -1.486 -0.077; C -1.508 -2.400 -1.125; H -1.544 -1.004 1.927; H -2.922 -1.672 1.055; H -1.597 -2.738 1.566; H -0.964 -2.164 -2.040; H -1.269 -3.437 -0.850; H -2.584 -2.361 -1.345"}}, {"species": "EtN=CHMe", "name": "N-ethylethanimine", "formula": "C4H9N", "smiles": "CC=NCC", "spin": "singlet"}], "run_times": ["search over shapes, conformers and spins, with the learned potential OrbMol-v2, 3 runs (14 to 43 atoms): 39 to 757 s each on 4 vCPUs (AMD EPYC).", "PBE0-D3(BJ) relaxations and vibrations, in the DFT code, 2 runs (29 to 43 atoms): 170 to 1,101 s each on 16 vCPUs (AMD EPYC).", "single points in four functionals, with PBE0's charges and bond orders, in the DFT code, 3 runs (29 to 43 atoms): 100 to 467 s each on 16 vCPUs (AMD EPYC).", "PBE0-D3(BJ) relaxations and vibrations, in the DFT code (14 atoms): 23 s on 4 vCPUs (AMD EPYC).", "single points in four functionals, with PBE0's charges and bond orders, in the DFT code (14 atoms): 47 s on 4 vCPUs (AMD EPYC).", "CCSD(T) in a triple-zeta basis, and MP2 in a quadruple-zeta one, in the DFT code, 3 runs (29 to 43 atoms): 39 to 205 s each on one H200.", "CCSD(T) in a triple-zeta basis, and MP2 in a quadruple-zeta one, in the DFT code (14 atoms): 19 s on 16 vCPUs (AMD EPYC).", "search for the saddle point, with the learned potential OrbMol-v2 (43 atoms): 2,857 s on 4 vCPUs (AMD EPYC).", "PBE0-D3(BJ) saddle search and vibrations, in the DFT code (43 atoms): 1,167 s on 16 vCPUs (AMD EPYC)."]}